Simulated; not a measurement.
{"formula": "SrCu2O2", "space_group": "I4_1/amd", "property": "spin–orbit splittings at the band edges", "method": {"name": "r²SCAN with spin–orbit coupling", "program": "dft", "known_error": "In our tests on 11 semiconductors with no atom heavier than tellurium, r²SCAN's split-off energies were typically 5% under the measured ones (in Carrier and Wei, arXiv:cond-mat/0403409), while its gaps are usually too narrow, and its spin splittings have had only one test against measurement (Sakano et al., arXiv:1205.3005)."}, "notes": ["The bands, and so the gap, were made self-consistent with spin–orbit coupling, with no atom moved.", "The crystal has an inversion, which with time reversal keeps every level twofold, so no band's spins are split.", "The remaining notes are on the crystal's structure and ground state.", "r²SCAN binds monovalent Cu in oxides too weakly against divalent Cu and the metal, by about 0.1 eV for each Cu atom in our test against measurement. So it makes Cu₂O unstable against CuO and Cu, though the real one is stable.", "r²SCAN puts Cu's and Ag's filled d levels too high, so such a compound's gap is typically 0.8 to 1.5 eV too narrow, and can close."], "values": {"r²SCAN_gap_without_the_coupling_eV": 2.12, "r²SCAN_gap_with_the_coupling_eV": 2.08, "valence_top_at": "Γ", "conduction_bottom_at": "Γ", "valence_spin_splitting_meV": 0, "valence_spin_splitting_coefficient_α_eV_Å": 0, "conduction_spin_splitting_meV": 0, "conduction_spin_splitting_coefficient_α_eV_Å": 0}, "measured": ["Measured: band gap 3.2 eV (p-type).", "Measured: band gap 3.3 eV (298 K).", "Measured: band gap 3.3 eV."], "structure": {"origin_choice": 2, "cell": {"a": 5.458, "c": 9.796}, "sites": [["Sr", "4a", 0, 0.75, 0.125], ["Cu", "8d", 0, 0, 0.5], ["O", "8e", 0, 0.25, 0.1251]], "relaxed_in": "r²SCAN", "starting_structure": "a calculated one from the Materials Project"}, "ground_state": {"method": "r²SCAN", "program": "dft", "energy_above_hull_meV_per_atom": 29, "magnetic_order": "none"}, "notes_on_the_results": {"notes": ["Without the coupling, the valence edge at Γ has three levels within 147 meV. With it, the second pair of levels there lies 16 meV lower than the first, and the third 226 meV lower. The closest fit to one threefold level has a split-off energy of 157 meV. That doesn't count as a value, since the fit misses one of the levels by 27 meV.", "Without the coupling, the conduction edge at Γ has three levels within 94 meV. With it, the second pair of levels there lies 80 meV higher than the first, and the third 98 meV higher. The closest fit to one threefold level has a split-off energy of 18 meV. That doesn't count as a value, since unrelated levels can fit so small an energy by chance."]}, "run_times": {"this_property": ["r²SCAN+SOC single point with band energies (10 atoms, 75 k-points, with a search for the band edges): 68 s on 16 vCPUs (AMD EPYC)."]}}